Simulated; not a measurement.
{"formula": "Cr2(CN2)3", "space_group": "R-3c", "property": "band gap and magnetic moments under pressure", "method": {"name": "r²SCAN, from cells of slightly less and more volume with the shape and atoms relaxed, at 0 K", "program": "dft", "known_error": "In our tests of r²SCAN on nine mostly stiff crystals without moments, the gap's dE/d ln V was on average 1.0 eV from the measured one and its dE/dP 7 meV per GPa, though a soft crystal's error per GPa can be many times that, and those tests say nothing of a magnet's slopes."}, "notes": ["The remaining notes are on the crystal's structure and ground state.", "r²SCAN can choose the wrong magnetic order, or give one to a crystal that really has none."], "caution": "Some of these results are doubtful; see the notes after them.", "structure": {"cell": {"a": 5.497, "c": 27.957}, "sites": [["Cr", "12c", 0, 0, 0.1652], ["C", "18e", 0.3165, 0, 0.25], ["N", "36f", 0.0018, 0.3811, 0.5405]], "relaxed_in": "r²SCAN", "starting_structure": "a calculated one from the Materials Project"}, "values": {"gap_slope_with_pressure_meV_per_GPa": 9.0, "gap_slope_with_log_volume_eV": -0.82, "least_direct_gap_slope_with_log_volume_eV": -1.03, "log_moment_slope_with_log_volume": 0.21, "hydrostatic_bulk_modulus_GPa": 90.4}, "ground_state": {"method": "r²SCAN", "program": "dft", "energy_above_hull_meV_per_atom": 51, "band_gap_eV": 1.85, "magnetic_order": "ferromagnetic"}, "notes_on_the_results": {"notes": ["With 2% less and more volume (steps of 0.02 in ln V), and the shape and atoms relaxed, in the same magnetic order, the pressure changes by +1.87 and −1.75 GPa, which is a bulk modulus of 90.4 GPa. Each 1% of volume changes a by 0.48% and c by 0.04%.", "The r²SCAN gap changes by +15 meV when squeezed and by −17 meV when stretched, so dE/d ln V is −0.82 eV and dE/dP is 9.0 meV per GPa.", "The least direct gap changes by +19 meV when squeezed and by −22 meV when stretched, so its dE/d ln V is −1.03 eV and its dE/dP is 11.4 meV per GPa.", "The integral of the spin density's size, which is 0.60 μB per atom, changes by −0.41% when squeezed and by +0.43% when stretched, so d ln m/d ln V is 0.21. The net moment doesn't change.", "A slope of under 1 eV in the volume is within the method's error, so even its sign is unsure.", "The remaining notes are on the crystal's structure and ground state.", "Without a U, the gap in r²SCAN of a compound with moments on an open d shell can be several times too narrow."]}, "run_times": {"this_property": ["r²SCAN relaxation in a fixed cell, 5 runs (22 atoms, 196 k-points, spin-polarised): from 15 s to 31 s (both of those: 2 steps) on 16 vCPUs, summing to 1.7 min.", "r²SCAN single point with band energies, 3 runs (22 atoms, 196 k-points, bands at 30 k-points, spin-polarised): 11 to 22 s each on 16 vCPUs, summing to 48 s.", "Together these used 41 vCPU-minutes."]}}